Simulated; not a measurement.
{"formula": "Hf3Fe4Ge2Si2", "space_group": "Immm", "property": "band gap", "method": {"name": "HSE06, without phonons or spin–orbit coupling", "program": "dft", "known_error": "In our tests HSE06 closed several narrow gaps, of up to 0.3 eV, and an optical one of 0.75 eV. A zero can also be false where the real crystal has a lower symmetry."}, "notes": ["The remaining notes are on the crystal's structure and ground state.", "r²SCAN puts the magnetic metals Cr, Fe and Co too low in energy beside many of their compounds, so one that has been made can seem unstable, most of all where that element is among its competing phases.", "r²SCAN can give a metal moments that are too large, or that the real one lacks, and can choose the wrong order."], "caution": "The crystal's structure or ground state is in some doubt; see the notes after the results.", "structure": {"cell": {"a": 3.859, "b": 6.55, "c": 12.853}, "sites": [["Hf", "2a", 0, 0, 0], ["Hf", "4j", 0.5, 0, 0.3727], ["Fe", "8l", 0, 0.3125, 0.322], ["Ge", "4h", 0, 0.1996, 0.5], ["Si", "4i", 0, 0, 0.2208]], "relaxed_in": "r²SCAN", "starting_structure": "a calculated one from the Open Quantum Materials Database"}, "values": {"band_gap_eV": 0.0}, "ground_state": {"method": "r²SCAN", "program": "dft", "energy_above_hull_meV_per_atom": 24, "band_gap_eV": 0.0, "band_gap_with_spin_orbit_eV": 0.0, "magnetic_order": "antiferromagnetic"}, "notes_on_the_results": {"notes": ["The remaining notes are on the crystal's structure and ground state.", "In its magnetic order, a distortion shifts atoms by up to 0.03 Å, which is averaged out in the structure that is given."]}, "run_times": {"this_property": ["HSE06 single point with band energies (22 atoms, 60 k-points, bands at 13 k-points, spin-polarised): 3.1 min on 32 vCPUs (AMD EPYC).", "HSE06 single point (22 atoms, 60 k-points, spin-polarised): 3.5 min on 16 vCPUs (AMD EPYC).", "Together these used 2.6 vCPU-hours."]}}